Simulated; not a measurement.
{"formula": "K3Na2LiTeO6", "space_group": "Cc", "property": "effective masses", "method": {"name": "r²SCAN without spin–orbit coupling or phonons, as the bare bands' conductivity masses, averaged over each edge's carriers at 300 K", "program": "The DFT code and BoltzTraP2 26.3.1", "known_error": "We have no test on bands as narrow as its holes', whose masses depend strongly on the functional, and whose real carriers often hop as small polarons, while in our tests the electrons' masses of 12 semiconductors were 8% off HSE06's."}, "notes": ["A carrier's mass is the harmonic mean over directions.", "The distance to the next band is the least at one k-point, among the states within 0.1 eV of the edge.", "Coordinates of k are in the reciprocal axes of the conventional cell.", "The remaining notes are on the crystal's structure and ground state.", "The gap in r²SCAN is typically 20 to 30% too narrow, by our tests."], "structure": {"cell": {"a": 9.238, "b": 11.909, "c": 6.761, "beta": 93.7}, "sites": [["K", "4a", 0, 0.0167, 0], ["K", "4a", 0.1476, 0.4598, 0.5343], ["K", "4a", 0.3294, 0.0485, 0.3464], ["Na", "4a", 0.0476, 0.2709, 0.8826], ["Na", "4a", 0.2443, 0.2854, 0.1854], ["Li", "4a", 0.1368, 0.2196, 0.5323], ["Te", "4a", 0.3892, 0.2426, 0.781], ["O", "4a", 0.0025, 0.3799, 0.1805], ["O", "4a", 0.0637, 0.1627, 0.2823], ["O", "4a", 0.2136, 0.1473, 0.7699], ["O", "4a", 0.2771, 0.3673, 0.878], ["O", "4a", 0.3323, 0.2874, 0.507], ["O", "4a", 0.4469, 0.1996, 0.0552]], "relaxed_in": "r²SCAN", "starting_structure": "a measured one from the Crystallography Open Database"}, "values": {"electron_mass_mₑ": 0.48, "electron_masses_by_direction_mₑ": {"along [10−1]": 0.47, "across that direction": 0.48}, "electron_density_of_states_mass_mₑ": 0.47, "effective_density_of_conduction_states_at_300_K_per_cm3": 8e+18, "conduction_bottom_at": "Γ", "distance_to_the_next_conduction_band_eV": 1.44, "hole_mass_mₑ": 9.7, "hole_masses_by_direction_mₑ": {"at 19° from a": 5.1, "at 19° from the normal to the ab plane": 12, "along b": 39}, "hole_density_of_states_mass_mₑ": 10, "effective_density_of_valence_states_at_300_K_per_cm3": 7.9e+20, "valence_top_at": "zone-boundary point k = (0, 1, 0)", "distance_to_the_next_valence_band_eV": 0.0}, "ground_state": {"method": "r²SCAN", "program": "dft", "energy_above_hull_meV_per_atom": 0, "magnetic_order": "none"}, "run_times": {"this_property": ["r²SCAN single point with band energies, 5 runs (26 atoms, 24 k-points): from 20 s (bands at 44 k-points) to 76 s (bands at 320 k-points) on 16 vCPUs (AMD EPYC), summing to 4.1 min.", "BoltzTraP2, band interpolation and Boltzmann transport (26 atoms, 7 bands, 404 irreducible k-points): 5 s on 4 vCPUs (AMD EPYC).", "Together these used 65 vCPU-minutes."]}}